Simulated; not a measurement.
{"series": "Exchange of hydroxide, oxide or water for HF, to give Si(IV) with n × fluoride, at a net charge of −1", "what_changes": "the number of ligands, n", "about": "These values are gathered from the members' own records, and the series may have further members that aren't given here. A pair of members is compared in the methods that have both. The methods disagree on it if two put it in opposite orders, each by more than any stated margin, and it's otherwise too close to tell if one is within that margin. Signs are counted likewise. A percentage is null where the mean size is within the margin. Agreement between methods doesn't show that they're right.", "quantities": [{"quantity": "log₁₀ K of exchange, with 12 outer waters", "methods_and_checks": ["Single points in def2-TZVPD and SMD water, with any CCSD(T) in a local approximation (DLPNO) and near its basis limit, on B3LYP-D4's structures and vibrations of the lowest forms that a learned potential proposed, at 25 °C. Any CCSD(T) has ωB97M-V's outer waters. All methods share their arrangements, which scatter by about 6 kJ/mol a solute, so small differences between members may be chance. We found too few measured constants of this sort to check it. As a rough guide, this is the check of our binding constants. Against 553 binding constants that were measured, or follow from measured constants, ωB97M-V's values with 12 outer waters were 2.5 powers of ten off on average (50% of their mean size), with a mean error of +1.8."], "members": [{"member": "n = 1", "note": "[SiO(OH)₃]⁻ + HF ⇌ [SiF(OH)₄]⁻.", "ωB97M-V": 3.7, "PBE0-D3(BJ)": -0.1, "r²SCAN-D4": 0.9, "CCSD(T)": 3.2}, {"member": "n = 2", "note": "[SiF(OH)₄]⁻ + HF ⇌ [SiF₂(OH)₃]⁻ + H₂O.", "ωB97M-V": 5.8, "PBE0-D3(BJ)": 5.6, "r²SCAN-D4": 4.9, "CCSD(T)": 5.8}, {"member": "n = 3", "note": "[SiF₂(OH)₃]⁻ + HF ⇌ [SiF₃(OH)₂]⁻ + H₂O.", "ωB97M-V": 5.5, "PBE0-D3(BJ)": 4.5, "r²SCAN-D4": 3.9, "CCSD(T)": 5.6}, {"member": "n = 4", "note": "[SiF₃(OH)₂]⁻ + HF ⇌ [SiF₄(OH)(H₂O)]⁻.", "ωB97M-V": 3.7, "PBE0-D3(BJ)": 2.0, "r²SCAN-D4": 3.1}, {"member": "n = 5", "note": "[SiF₄(OH)(H₂O)]⁻ + HF ⇌ [SiF₅(H₂O)]⁻ + H₂O.", "ωB97M-V": 6.4, "PBE0-D3(BJ)": 5.8, "r²SCAN-D4": 5.3}], "agreement": {"margin": 0.5, "all methods": {"on_each_member's_sign": {"agree": 4, "disagree": 0, "too_close_to_tell": 1}, "on_each_pair's_order": {"agree": 7, "disagree": 0, "too_close_to_tell": 3}}, "PBE0-D3(BJ) against ωB97M-V": {"on_each_member's_sign": {"agree": 4, "disagree": 0, "too_close_to_tell": 1}, "on_each_pair's_order": {"agree": 7, "disagree": 0, "too_close_to_tell": 3}, "mean_difference": -1.46, "mean_absolute_difference_as_percent_of_the_mean_size": 29.1, "mean_absolute_difference_in_changes_between_members_as_percent_of_their_mean_size": 110.7}, "r²SCAN-D4 against ωB97M-V": {"on_each_member's_sign": {"agree": 5, "disagree": 0}, "on_each_pair's_order": {"agree": 7, "disagree": 0, "too_close_to_tell": 3}, "mean_difference": -1.4, "mean_absolute_difference_as_percent_of_the_mean_size": 27.9, "mean_absolute_difference_in_changes_between_members_as_percent_of_their_mean_size": 68.0}, "CCSD(T) against ωB97M-V": {"on_each_member's_sign": {"agree": 3, "disagree": 0}, "on_each_pair's_order": {"agree": 2, "disagree": 0, "too_close_to_tell": 1}, "mean_difference": -0.133, "mean_absolute_difference_as_percent_of_the_mean_size": 4.0, "mean_absolute_difference_in_changes_between_members_as_percent_of_their_mean_size": 28.6}}}, {"quantity": "log₁₀ K of exchange, with no outer waters", "methods_and_checks": ["Single points in def2-TZVPD and SMD water, with any CCSD(T) in a local approximation (DLPNO) and near its basis limit, on B3LYP-D4's structures and vibrations of the lowest forms that a learned potential proposed, at 25 °C. Each species' form was chosen by ωB97M-V, allowing for outer waters, and so needn't be its lowest without them, or in another method. We found too few measured constants of this sort to check it. As a rough guide, this is the check of our binding constants. Against 553 binding constants that were measured, or follow from measured constants, ωB97M-V's values with no outer waters were 9.3 powers of ten off on average (185% of their mean size), with a mean error of +9.3."], "members": [{"member": "n = 1", "note": "[SiO(OH)₃]⁻ + HF ⇌ [SiF(OH)₄]⁻.", "ωB97M-V": 9.5, "PBE0-D3(BJ)": 8.8, "r²SCAN-D4": 10.1, "LC-ωPBE-D3(BJ)": 9.3, "CCSD(T)": 9.0}, {"member": "n = 2", "note": "[SiF(OH)₄]⁻ + HF ⇌ [SiF₂(OH)₃]⁻ + H₂O.", "ωB97M-V": 11.4, "PBE0-D3(BJ)": 11.3, "r²SCAN-D4": 11.8, "LC-ωPBE-D3(BJ)": 11.4, "CCSD(T)": 11.4}, {"member": "n = 3", "note": "[SiF₂(OH)₃]⁻ + HF ⇌ [SiF₃(OH)₂]⁻ + H₂O.", "ωB97M-V": 7.9, "PBE0-D3(BJ)": 7.8, "r²SCAN-D4": 8.3, "LC-ωPBE-D3(BJ)": 7.8, "CCSD(T)": 8.0}, {"member": "n = 4", "note": "[SiF₃(OH)₂]⁻ + HF ⇌ [SiF₄(OH)]⁻ + H₂O.", "ωB97M-V": 6.8, "PBE0-D3(BJ)": 6.7, "r²SCAN-D4": 7.2, "LC-ωPBE-D3(BJ)": 6.7, "CCSD(T)": 7.0}, {"member": "n = 5", "note": "[SiF₄(OH)]⁻ + HF ⇌ [SiF₅(H₂O)]⁻.", "ωB97M-V": 4.4, "PBE0-D3(BJ)": 3.3, "r²SCAN-D4": 5.0, "LC-ωPBE-D3(BJ)": 3.7, "CCSD(T)": 3.3}], "agreement": {"margin": 0.5, "all methods": {"on_each_member's_sign": {"agree": 5, "disagree": 0}, "on_each_pair's_order": {"agree": 10, "disagree": 0}}, "PBE0-D3(BJ) against ωB97M-V": {"on_each_member's_sign": {"agree": 5, "disagree": 0}, "on_each_pair's_order": {"agree": 10, "disagree": 0}, "mean_difference": -0.42, "mean_absolute_difference_as_percent_of_the_mean_size": 5.2, "mean_absolute_difference_in_changes_between_members_as_percent_of_their_mean_size": 15.6}, "r²SCAN-D4 against ωB97M-V": {"on_each_member's_sign": {"agree": 5, "disagree": 0}, "on_each_pair's_order": {"agree": 10, "disagree": 0}, "mean_difference": 0.48, "mean_absolute_difference_as_percent_of_the_mean_size": 6.0, "mean_absolute_difference_in_changes_between_members_as_percent_of_their_mean_size": 3.6}, "LC-ωPBE-D3(BJ) against ωB97M-V": {"on_each_member's_sign": {"agree": 5, "disagree": 0}, "on_each_pair's_order": {"agree": 10, "disagree": 0}, "mean_difference": -0.22, "mean_absolute_difference_as_percent_of_the_mean_size": 2.7, "mean_absolute_difference_in_changes_between_members_as_percent_of_their_mean_size": 9.0}, "CCSD(T) against ωB97M-V": {"on_each_member's_sign": {"agree": 5, "disagree": 0}, "on_each_pair's_order": {"agree": 10, "disagree": 0}, "mean_difference": -0.26, "mean_absolute_difference_as_percent_of_the_mean_size": 4.8, "mean_absolute_difference_in_changes_between_members_as_percent_of_their_mean_size": 19.2}}}, {"quantity": "the product's shortest bond from the centre to that ligand, in Å", "methods_and_checks": ["B3LYP-D4 in C-PCM water, with no outer waters. Each species' form was chosen by ωB97M-V, allowing for outer waters, and so needn't be its lowest without them, or in another method."], "members": [{"member": "n = 1", "note": "In [SiF(OH)₄]⁻.", "B3LYP-D4": 1.763}, {"member": "n = 2", "note": "In [SiF₂(OH)₃]⁻.", "B3LYP-D4": 1.698}, {"member": "n = 3", "note": "In [SiF₃(OH)₂]⁻.", "B3LYP-D4": 1.648}, {"member": "n = 4", "note": "In [SiF₄(OH)]⁻.", "B3LYP-D4": 1.641}, {"member": "n = 5", "note": "In [SiF₅(H₂O)]⁻.", "B3LYP-D4": 1.667}]}]}